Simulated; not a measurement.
{"formula": "Rb3K4AgF8", "space_group": "C2/m", "property": "orbital make-up of the electronic states", "method": {"name": "r²SCAN, with Löwdin's projections of the states", "program": "our DFT code", "known_error": "In our tests on 61 crystals, our DFT code and VASP agreed within 0.05 eV on a centre and 1 point on a share nine times in ten, but another choice of orbitals often changes a share by 10 to 60% of itself, and typically moves a centre by 0.1 eV, or by 0.3 for an early metal's d and 0.7 for a metal's p."}, "notes": ["Our DFT code projects the states on free atoms' orbitals, made orthogonal by Löwdin's method, and our own script averages over energy, so counts and shares are approximate.", "A shell's centre is the mean energy of the middle 80% of its filled states, over all its element's atoms, and its marks are the means around their 10% and 90% points. Its count includes its share of the bonds, so a formally empty shell has one too.", "What a shell has below the lowest energy that is counted, as in the 2s bands of N, O and F, is left out, so its count can be short.", "Energies are from the valence-band top, and states are counted down to −12 eV, or −17 for Rb 4p and K 3p. A shell may have gaps between its marks, so its centre is a mean and needn't be a level. Weight in a distant band can pull a mark far out, and the centre too.", "The shares of the highest filled and the lowest empty state are means over any states that are degenerate with them. Those within 0.3 eV can differ, since a flatter band nearby can outweigh that state.", "These states are calculated without spin–orbit coupling, which would split Rb 4p.", "The remaining notes are on the crystal's structure and ground state.", "r²SCAN puts Cu's and Ag's filled d levels too high, so such a compound's gap is typically 1 to 2 eV too narrow, and can close."], "caution": "Some of these results are doubtful; see the notes after them.", "structure": {"cell": {"a": 13.185, "b": 7.591, "c": 7.594, "beta": 124.75}, "sites": [["Rb", "2a", 0, 0, 0], ["Rb", "4e", 0.25, 0.25, 0], ["K", "2c", 0, 0, 0.5], ["K", "2d", 0, 0.5, 0.5], ["K", "4f", 0.25, 0.25, 0.5], ["Ag", "2b", 0, 0.5, 0], ["F", "4i", 0.2444, 0, 0.7339], ["F", "4i", 0.2554, 0, 0.2663], ["F", "8j", 0.005, 0.2673, 0.2479]], "relaxed_in": "r²SCAN", "starting_structure": "a calculated one from the Alexandria database"}, "values": {"filled_shells": {"Rb 4p": {"electrons_per_atom": 6.0, "centre_eV": -8.66, "lower_mark_eV": -8.9, "upper_mark_eV": -8.4}, "K 3p": {"electrons_per_atom": 6.0, "centre_eV": -11.25, "lower_mark_eV": -12.0, "upper_mark_eV": -11.0}, "Ag 4d": {"electrons_per_atom": 10.0, "centre_eV": -0.89, "lower_mark_eV": -2.4, "upper_mark_eV": -0.1}, "F 2p": {"electrons_per_atom": 5.8, "centre_eV": -1.96, "lower_mark_eV": -2.5, "upper_mark_eV": -1.5}}, "shares_within_0.3_eV_of_the_valence_band_top_percent": {"Ag 4d": 70, "F 2p": 28, "the rest": 1}, "shares_within_0.3_eV_of_the_conduction_band_bottom_percent": {"F 2p": 7, "the rest": 92}, "shares_of_the_highest_filled_state_percent": {"Ag 4d": 69, "F 2p": 30, "the rest": 1}, "shares_of_the_lowest_empty_state_percent": {"F 2p": 5, "the rest": 94}}, "ground_state": {"method": "r²SCAN", "program": "our DFT code", "energy_above_hull_meV_per_atom": 32, "magnetic_order": "none"}, "notes_on_the_results": {"notes": ["The highest energy at which Rb 4p holds most of the states is −8.33 eV, and the next band begins 5.35 eV above that. The highest energy at which K 3p holds most of the states is −10.88 eV, and the next band begins 1.70 eV above that.", "The rest of the states lies in shells that aren't named, such as most elements' outer s, or in no orbital, as between the atoms. At the conduction-band bottom it is so large that the named shells are a poor description. Most metals' empty p shells aren't projected on, so their neighbours' counts and shares take in part of that weight."]}, "run_times": {"this_property": ["Our DFT code, r²SCAN single point with density of states (16 atoms, 100 k-points, 900-point k-mesh for the density of states): 74 s on 16 vCPUs (Intel Xeon)."]}}